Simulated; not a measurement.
{"material": "amorphous Al₁O₀.₃₃N₀.₇₈ on InAs", "family": "amorphous insulators on silicon, germanium and other cubic channels", "design": {"channel": "InAs", "host": "Al", "guest": null, "share": 0.2, "nitrogen": 0.7}, "what": "one periodic stack of amorphous Al₁O₀.₃₃N₀.₇₈ and InAs(001), with two interfaces", "formula": "Al99In48As40N83O36", "method": "A stack is periodic, with two abrupt interfaces on InAs(001), and has no native oxide, interlayer, hydrogen or fixed charge. Both of the channel's faces end in In. The insulator has just enough extra anions to take the electrons of the faces' cut bonds. The insulator was melted and quenched between the faces by the learned potential PET-MAD, with every mass set to 25 u, under restraints that keep the channel whole, its back bonds free of anions, the anions apart and the film unpolarised. Then r²SCAN relaxed it for up to about eight steps at one k-point, with the channel's inner planes held, and lined up the two sides by the potentials at their atoms. The insulator's edges are medians over 6 cells of the glass alone, which PET-MAD quenched and r²SCAN relaxed. They are from PBE0 with 1/ε∞ of exact exchange, in one snapshot of PET-MAD's zero-point and 300 K vibrations. The channel's edges are HSE06's at r²SCAN's lattice, with the valence edge raised as spin–orbit coupling raises r²SCAN's. The code is our DFT code, but for the channel's lattice and spin–orbit shift and the glass's ε∞, which are VASP's.", "check_against_measurements": {"summary": "This method failed its check, against internal photoemission from one group on 12 channels and photoemission from seven groups on silicon. Between channels, a change in the insulator's conduction edge over the channel's valence edge was 0.68 eV off (root mean square), where 0.5 was allowed and predicting no change gives 0.70. A change of insulator was 0.69 eV off for electrons, against 0.64, and 0.87 for holes, against 0.92. Without silica, both were about twice as far off as predicting no change. Against internal photoemission, the conduction edges of insulators other than silica lay 0.5 eV too low on silicon, on average, and 0.5 eV too high on germanium. Barriers for holes were 0.7 eV too high on average, and Al₂O₃'s and HfO₂'s on silicon 0.9 to 2.3 eV too high. Nine of the alloy channels weren't compared, SiGe among them. The channel's gap, which the barrier for electrons subtracts, is unchecked, as are the density, the permittivity and the bonds.", "properties": {}}, "caveats": ["The potential feels no long-range field, and it sets where the ions near the interface end up, and so the interface's dipole. Melting eight pairs again in r²SCAN moved their mean barriers by up to 0.7 eV, and the standard errors leave that out.", "A stack has a gap if r²SCAN gives it over 0.3 eV at its one k-point. The others are averaged in, and the mean is unsound if they are the majority.", "By our own rule, a cell is partly crystallised if its cations' strongest Bragg peak is over half a perfect crystal's. Glassy ones have 0.15 to 0.4 of it, and some lie between.", "The hybrid's gaps of these glasses can miss those of real films by about 2 eV either way. Silica's is 9.9 eV against a measured 8.9 (Afanas'ev and Stesmans, 2000)."], "this_stack": {"electron_barrier_ev": 2.69, "hole_barrier_ev": 1.44, "r2scan_gap_at_one_k_point_ev": 0.849}, "mean_of_all_stacks": {"electron_barrier_ev": 2.73, "hole_barrier_ev": 1.398, "percent_with_a_gap": 70.0}, "partly_crystallised": false, "strongest_bragg_peak_of_the_cations": 0.179, "mean_atom_of_the_channel_faces": {"bonds_to_insulator_anions": 2.062, "bonds_to_insulator_cations": 0.625, "bonds_along_the_face": 0.0, "share_with_under_four_bonds": 0.125}, "largest_force_left_ev_angstrom": 0.103, "quench_ps": 14.1, "structure_from_learned_potential": {"lattice_angstrom": [[12.219, 0.0, 0.0], [0.0, 12.219, 0.0], [0.0, 0.0, 34.694]], "sites_fractional": [["In", 0.0326, 0.9977, 0.4647], ["In", 0.3255, 0.2647, 0.4389], ["In", 0.0184, 0.4709, 0.4338], ["In", 0.2289, 0.7165, 0.4419], ["In", 0.4979, 0.9605, 0.4328], ["In", 0.7564, 0.226, 0.4343], ["In", 0.481, 0.5112, 0.4338], ["In", 0.8003, 0.7782, 0.4523], ["As", 0.1458, 0.3535, 0.3906], ["As", 0.3944, 0.1132, 0.3935], ["As", 0.123, 0.8782, 0.4061], ["As", 0.3737, 0.6432, 0.3905], ["As", 0.6306, 0.3784, 0.3999], ["As", 0.9035, 0.1145, 0.3979], ["As", 0.6564, 0.8683, 0.3965], ["As", 0.8837, 0.625, 0.4011], ["In", 0.0003, 0.2492, 0.3504], ["In", 0.2442, 0.996, 0.354], ["In", 0.0008, 0.7519, 0.3545], ["In", 0.249, 0.5019, 0.3508], ["In", 0.511, 0.2576, 0.3511], ["In", 0.7632, 0.011, 0.3522], ["In", 0.5133, 0.7608, 0.3505], ["In", 0.7545, 0.5056, 0.3542], ["As", 0.125, 0.125, 0.3082], ["As", 0.375, 0.375, 0.3082], ["As", 0.125, 0.625, 0.3082], ["As", 0.375, 0.875, 0.3082], ["As", 0.625, 0.125, 0.3082], ["As", 0.875, 0.375, 0.3082], ["As", 0.625, 0.625, 0.3082], ["As", 0.875, 0.875, 0.3082], ["In", 0.0, 0.0, 0.2641], ["In", 0.25, 0.25, 0.2641], ["In", 0.0, 0.5, 0.2641], ["In", 0.25, 0.75, 0.2641], ["In", 0.5, 0.0, 0.2641], ["In", 0.75, 0.25, 0.2641], ["In", 0.5, 0.5, 0.2641], ["In", 0.75, 0.75, 0.2641], ["As", 0.125, 0.375, 0.2201], ["As", 0.375, 0.125, 0.2201], ["As", 0.125, 0.875, 0.2201], ["As", 0.375, 0.625, 0.2201], ["As", 0.625, 0.375, 0.2201], ["As", 0.875, 0.125, 0.2201], ["As", 0.625, 0.875, 0.2201], ["As", 0.875, 0.625, 0.2201], ["In", 0.0, 0.25, 0.1761], ["In", 0.25, 0.0, 0.1761], ["In", 0.0, 0.75, 0.1761], ["In", 0.25, 0.5, 0.1761], ["In", 0.5, 0.25, 0.1761], ["In", 0.75, 0.0, 0.1761], ["In", 0.5, 0.75, 0.1761], ["In", 0.75, 0.5, 0.1761], ["As", 0.125, 0.125, 0.1321], ["As", 0.375, 0.375, 0.1321], ["As", 0.125, 0.625, 0.1321], ["As", 0.375, 0.875, 0.1321], ["As", 0.625, 0.125, 0.1321], ["As", 0.875, 0.375, 0.1321], ["As", 0.625, 0.625, 0.1321], ["As", 0.875, 0.875, 0.1321], ["In", 0.9908, 0.0111, 0.0877], ["In", 0.245, 0.2549, 0.0889], ["In", 0.9863, 0.5124, 0.0891], ["In", 0.2362, 0.7657, 0.0898], ["In", 0.4893, 0.0113, 0.0875], ["In", 0.7404, 0.2639, 0.0858], ["In", 0.5041, 0.4957, 0.0868], ["In", 0.7387, 0.7644, 0.092], ["As", 0.1119, 0.3833, 0.0468], ["As", 0.3737, 0.1491, 0.0404], ["As", 0.1397, 0.9087, 0.0456], ["As", 0.3709, 0.6365, 0.0493], ["As", 0.6317, 0.4021, 0.0338], ["As", 0.8763, 0.1477, 0.0426], ["As", 0.6262, 0.892, 0.0457], ["As", 0.8622, 0.6513, 0.0466], ["In", 0.0282, 0.2992, 0.9831], ["In", 0.2325, 0.0687, 0.99], ["In", 0.9953, 0.7871, 0.0121], ["In", 0.2445, 0.509, 0.011], ["In", 0.5071, 0.262, 0.9929], ["In", 0.7146, 0.0524, 0.0037], ["In", 0.4934, 0.7656, 0.0081], ["In", 0.7209, 0.6016, 0.9917], ["Al", 0.2046, 0.5011, 0.8369], ["Al", 0.9082, 0.0131, 0.5822], ["Al", 0.3988, 0.0432, 0.5929], ["N", 0.9764, 0.3241, 0.769], ["O", 0.0824, 0.5853, 0.9026], ["Al", 0.6988, 0.5111, 0.8484], ["N", 0.5109, 0.0718, 0.5528], ["N", 0.3491, 0.1004, 0.9341], ["Al", 0.345, 0.6415, 0.634], ["Al", 0.9749, 0.4156, 0.5472], ["Al", 0.2227, 0.9638, 0.8111], ["Al", 0.6568, 0.0355, 0.5677], ["Al", 0.2416, 0.0278, 0.9038], ["N", 0.4918, 0.7702, 0.5523], ["N", 0.7151, 0.1019, 0.8727], ["Al", 0.0211, 0.0924, 0.7132], ["Al", 0.559, 0.6573, 0.5831], ["N", 0.3236, 0.0537, 0.7859], ["Al", 0.7454, 0.9329, 0.785], ["O", 0.1891, 0.3159, 0.4763], ["Al", 0.1534, 0.9882, 0.5414], ["N", 0.5902, 0.5794, 0.6789], ["N", 0.4795, 0.9, 0.9144], ["N", 0.0831, 0.8194, 0.8895], ["O", 0.6309, 0.5692, 0.5485], ["Al", 0.7743, 0.5506, 0.5998], ["N", 0.2333, 0.4072, 0.8821], ["N", 0.8818, 0.1525, 0.7115], ["N", 0.9142, 0.9958, 0.6375], ["O", 0.7257, 0.3035, 0.932], ["O", 0.2705, 0.3983, 0.6174], ["N", 0.0806, 0.4659, 0.5852], ["Al", 0.5883, 0.1485, 0.851], ["O", 0.4303, 0.5603, 0.8964], ["N", 0.9405, 0.5749, 0.759], ["O", 0.5298, 0.6422, 0.7481], ["Al", 0.1646, 0.3241, 0.7005], ["O", 0.742, 0.3299, 0.5516], ["Al", 0.8173, 0.7513, 0.8198], ["O", 0.8566, 0.4072, 0.7027], ["N", 0.672, 0.4403, 0.6095], ["Al", 0.3512, 0.6812, 0.8739], ["Al", 0.9207, 0.3759, 0.6567], ["Al", 0.8491, 0.124, 0.659], ["Al", 0.0335, 0.9427, 0.8687], ["N", 0.9493, 0.2167, 0.8503], ["N", 0.0019, 0.6955, 0.6237], ["O", 0.0792, 0.8871, 0.5151], ["N", 0.521, 0.224, 0.8085], ["Al", 0.7471, 0.8308, 0.5788], ["N", 0.259, 0.9662, 0.703], ["O", 0.5513, 0.2292, 0.891], ["Al", 0.9841, 0.7937, 0.5326], ["N", 0.6612, 0.0383, 0.7552], ["Al", 0.4222, 0.7313, 0.5046], ["N", 0.0672, 0.3827, 0.6679], ["Al", 0.4112, 0.2182, 0.9089], ["Al", 0.1476, 0.4667, 0.6354], ["Al", 0.5838, 0.8489, 0.5155], ["Al", 0.7393, 0.9484, 0.8706], ["Al", 0.072, 0.6944, 0.8628], ["N", 0.6984, 0.4973, 0.749], ["N", 0.1686, 0.2276, 0.8176], ["Al", 0.9312, 0.5556, 0.8151], ["Al", 0.7371, 0.3025, 0.6045], ["N", 0.3025, 0.723, 0.9222], ["Al", 0.6223, 0.5855, 0.7833], ["N", 0.0328, 0.9673, 0.7372], ["Al", 0.4199, 0.4597, 0.5154], ["Al", 0.3471, 0.8493, 0.9409], ["N", 0.1906, 0.2597, 0.5547], ["Al", 0.0471, 0.4639, 0.764], ["N", 0.6956, 0.8655, 0.8302], ["O", 0.7225, 0.8864, 0.9188], ["O", 0.6575, 0.7468, 0.4879], ["N", 0.2328, 0.4982, 0.9515], ["O", 0.1061, 0.8766, 0.6318], ["Al", 0.6266, 0.6097, 0.4989], ["Al", 0.8026, 0.4346, 0.9265], ["O", 0.6024, 0.7138, 0.8884], ["N", 0.0745, 0.9891, 0.8203], ["Al", 0.5441, 0.1899, 0.6418], ["N", 0.9361, 0.6826, 0.8409], ["Al", 0.1217, 0.2715, 0.7722], ["O", 0.2157, 0.9275, 0.9437], ["N", 0.2971, 0.2504, 0.6868], ["N", 0.058, 0.0539, 0.5796], ["Al", 0.2656, 0.3082, 0.8426], ["N", 0.8231, 0.0778, 0.9532], ["N", 0.4811, 0.5939, 0.4908], ["N", 0.2266, 0.6514, 0.8406], ["N", 0.8467, 0.257, 0.6352], ["Al", 0.4035, 0.0199, 0.5171], ["Al", 0.9348, 0.6252, 0.6617], ["N", 0.9688, 0.9106, 0.9647], ["N", 0.275, 0.501, 0.5332], ["N", 0.4268, 0.9194, 0.6265], ["N", 0.1112, 0.1005, 0.5055], ["Al", 0.191, 0.641, 0.9384], ["N", 0.2066, 0.6002, 0.656], ["Al", 0.3101, 0.466, 0.7607], ["N", 0.8253, 0.4412, 0.8267], ["Al", 0.6952, 0.6884, 0.6636], ["N", 0.9875, 0.4155, 0.9389], ["N", 0.8887, 0.9717, 0.8777], ["N", 0.4479, 0.3493, 0.937], ["Al", 0.6029, 0.1861, 0.7663], ["Al", 0.8553, 0.1058, 0.8477], ["N", 0.7386, 0.2591, 0.7639], ["O", 0.5073, 0.1788, 0.7274], ["N", 0.2719, 0.7248, 0.5938], ["O", 0.2812, 0.7291, 0.5048], ["N", 0.5982, 0.065, 0.6652], ["N", 0.5891, 0.1152, 0.9631], ["Al", 0.1219, 0.4413, 0.9151], ["Al", 0.9521, 0.3432, 0.8234], ["N", 0.5858, 0.6879, 0.9619], ["O", 0.7354, 0.5359, 0.4816], ["N", 0.4502, 0.4109, 0.7433], ["N", 0.7089, 0.695, 0.6077], ["Al", 0.2145, 0.3988, 0.5682], ["Al", 0.0865, 0.839, 0.9398], ["Al", 0.6008, 0.8092, 0.9259], ["Al", 0.7953, 0.1155, 0.7553], ["N", 0.2482, 0.8473, 0.774], ["Al", 0.4321, 0.9119, 0.8621], ["N", 0.8315, 0.6695, 0.6954], ["N", 0.697, 0.9178, 0.5345], ["Al", 0.7211, 0.3936, 0.7881], ["O", 0.4948, 0.0364, 0.8459], ["Al", 0.4989, 0.2231, 0.5662], ["O", 0.1056, 0.1028, 0.6684], ["N", 0.4654, 0.5791, 0.613], ["Al", 0.5614, 0.0412, 0.7147], ["Al", 0.8135, 0.2201, 0.5309], ["Al", 0.9761, 0.5808, 0.9447], ["N", 0.4605, 0.8966, 0.4874], ["N", 0.4988, 0.3596, 0.5441], ["Al", 0.0493, 0.6065, 0.4978], ["Al", 0.8575, 0.9445, 0.9294], ["N", 0.8038, 0.09, 0.5576], ["N", 0.3286, 0.4217, 0.812], ["N", 0.3749, 0.411, 0.4649], ["N", 0.8302, 0.5669, 0.9483], ["N", 0.6592, 0.483, 0.9001], ["Al", 0.4742, 0.377, 0.8005], ["Al", 0.7133, 0.1528, 0.9265], ["N", 0.7636, 0.1543, 0.4869], ["N", 0.15, 0.5729, 0.4608], ["Al", 0.2269, 0.6647, 0.7065], ["Al", 0.1447, 0.8753, 0.7294], ["Al", 0.2303, 0.1142, 0.6963], ["Al", 0.8681, 0.2951, 0.7342], ["N", 0.4971, 0.3366, 0.6602], ["Al", 0.4024, 0.1275, 0.8193], ["N", 0.8993, 0.8558, 0.5733], ["Al", 0.0643, 0.183, 0.5509], ["O", 0.3527, 0.2064, 0.8617], ["N", 0.363, 0.7343, 0.6836], ["N", 0.6962, 0.6503, 0.8218], ["Al", 0.3432, 0.9523, 0.7495], ["N", 0.0717, 0.6939, 0.966], ["Al", 0.0766, 0.1402, 0.8435], ["Al", 0.787, 0.0138, 0.5069], ["N", 0.0609, 0.4706, 0.8202], ["Al", 0.2341, 0.4559, 0.4816], ["Al", 0.6262, 0.4231, 0.5579], ["Al", 0.3535, 0.2965, 0.6381], ["Al", 0.5938, 0.7534, 0.8395], ["Al", 0.5913, 0.3539, 0.9132], ["N", 0.8488, 0.0433, 0.7973], ["Al", 0.9462, 0.7236, 0.7396], ["O", 0.4623, 0.9329, 0.7185], ["O", 0.1128, 0.0684, 0.8882], ["N", 0.4114, 0.1829, 0.6109], ["Al", 0.8511, 0.5563, 0.5081], ["Al", 0.3461, 0.4536, 0.9182], ["N", 0.079, 0.6735, 0.5439], ["O", 0.2917, 0.9575, 0.8612], ["N", 0.0829, 0.1408, 0.976], ["Al", 0.9614, 0.8434, 0.6223], ["O", 0.6018, 0.8018, 0.6748], ["Al", 0.0695, 0.0198, 0.6306], ["N", 0.974, 0.4737, 0.4961], ["Al", 0.5647, 0.5974, 0.9148], ["Al", 0.3699, 0.8369, 0.5812], ["N", 0.0915, 0.7363, 0.7159], ["O", 0.8722, 0.9259, 0.4782], ["Al", 0.5503, 0.4772, 0.6396], ["Al", 0.0033, 0.5968, 0.5817], ["Al", 0.1514, 0.7317, 0.6288], ["Al", 0.2213, 0.2048, 0.5071], ["O", 0.4099, 0.9085, 0.9834], ["O", 0.9489, 0.272, 0.5435], ["Al", 0.8243, 0.537, 0.7256], ["Al", 0.4722, 0.0177, 0.9506], ["Al", 0.4362, 0.2957, 0.7083], ["Al", 0.5652, 0.5014, 0.7228], ["Al", 0.5066, 0.7015, 0.6994], ["O", 0.6263, 0.2064, 0.5991], ["O", 0.2834, 0.6137, 0.7551], ["N", 0.4365, 0.7694, 0.8381], ["N", 0.3045, 0.9672, 0.5568], ["N", 0.8739, 0.5383, 0.5603], ["O", 0.8802, 0.5108, 0.6372], ["O", 0.6739, 0.9323, 0.6065], ["N", 0.1793, 0.4025, 0.7456], ["Al", 0.5781, 0.9271, 0.6441], ["Al", 0.2886, 0.7167, 0.7957], ["O", 0.3454, 0.1375, 0.4937], ["Al", 0.9668, 0.9525, 0.7834], ["N", 0.5949, 0.4541, 0.8139], ["Al", 0.9597, 0.0613, 0.9772], ["Al", 0.3677, 0.8883, 0.6764], ["O", 0.9173, 0.6973, 0.4965], ["O", 0.1295, 0.1889, 0.7292], ["Al", 0.2309, 0.6514, 0.5462], ["N", 0.866, 0.8242, 0.7742]]}, "structure_after_r2scan": {"lattice_angstrom": [[12.219, 0.0, 0.0], [0.0, 12.219, 0.0], [0.0, 0.0, 34.694]], "sites_fractional": [["In", 0.0249, 0.9641, 0.4657], ["In", 0.3363, 0.2283, 0.4433], ["In", 0.014, 0.445, 0.4324], ["In", 0.2227, 0.6896, 0.4437], ["In", 0.4953, 0.932, 0.4338], ["In", 0.7503, 0.2034, 0.4357], ["In", 0.4724, 0.4876, 0.4336], ["In", 0.794, 0.7474, 0.4534], ["As", 0.1477, 0.3353, 0.3896], ["As", 0.3991, 0.0919, 0.3929], ["As", 0.1222, 0.8573, 0.4068], ["As", 0.3703, 0.6286, 0.3914], ["As", 0.629, 0.3634, 0.4008], ["As", 0.903, 0.1037, 0.3975], ["As", 0.6582, 0.8523, 0.3966], ["As", 0.883, 0.6081, 0.4009], ["In", 0.9934, 0.2435, 0.3504], ["In", 0.2382, 0.9884, 0.3549], ["In", 0.9958, 0.7441, 0.355], ["In", 0.2403, 0.493, 0.3513], ["In", 0.5057, 0.2505, 0.3517], ["In", 0.7572, 0.0048, 0.3531], ["In", 0.5069, 0.7536, 0.3516], ["In", 0.7482, 0.497, 0.3546], ["As", 0.125, 0.125, 0.3082], ["As", 0.375, 0.375, 0.3082], ["As", 0.125, 0.625, 0.3082], ["As", 0.375, 0.875, 0.3082], ["As", 0.625, 0.125, 0.3082], ["As", 0.875, 0.375, 0.3082], ["As", 0.625, 0.625, 0.3082], ["As", 0.875, 0.875, 0.3082], ["In", 0.0, 0.0, 0.2641], ["In", 0.25, 0.25, 0.2641], ["In", 0.0, 0.5, 0.2641], ["In", 0.25, 0.75, 0.2641], ["In", 0.5, 0.0, 0.2641], ["In", 0.75, 0.25, 0.2641], ["In", 0.5, 0.5, 0.2641], ["In", 0.75, 0.75, 0.2641], ["As", 0.125, 0.375, 0.2201], ["As", 0.375, 0.125, 0.2201], ["As", 0.125, 0.875, 0.2201], ["As", 0.375, 0.625, 0.2201], ["As", 0.625, 0.375, 0.2201], ["As", 0.875, 0.125, 0.2201], ["As", 0.625, 0.875, 0.2201], ["As", 0.875, 0.625, 0.2201], ["In", 0.0, 0.25, 0.1761], ["In", 0.25, 0.0, 0.1761], ["In", 0.0, 0.75, 0.1761], ["In", 0.25, 0.5, 0.1761], ["In", 0.5, 0.25, 0.1761], ["In", 0.75, 0.0, 0.1761], ["In", 0.5, 0.75, 0.1761], ["In", 0.75, 0.5, 0.1761], ["As", 0.125, 0.125, 0.1321], ["As", 0.375, 0.375, 0.1321], ["As", 0.125, 0.625, 0.1321], ["As", 0.375, 0.875, 0.1321], ["As", 0.625, 0.125, 0.1321], ["As", 0.875, 0.375, 0.1321], ["As", 0.625, 0.625, 0.1321], ["As", 0.875, 0.875, 0.1321], ["In", 0.992, 0.0109, 0.0858], ["In", 0.2496, 0.2501, 0.0886], ["In", 0.9887, 0.509, 0.0889], ["In", 0.2392, 0.7619, 0.0893], ["In", 0.4939, 0.0049, 0.0867], ["In", 0.7398, 0.2636, 0.0857], ["In", 0.5035, 0.4936, 0.0864], ["In", 0.744, 0.7587, 0.091], ["As", 0.1078, 0.3703, 0.0482], ["As", 0.3715, 0.1341, 0.0401], ["As", 0.1362, 0.8986, 0.0441], ["As", 0.3647, 0.6253, 0.0484], ["As", 0.625, 0.39, 0.033], ["As", 0.8701, 0.1496, 0.0414], ["As", 0.6267, 0.8801, 0.0444], ["As", 0.8599, 0.6381, 0.0453], ["In", 0.0108, 0.2717, 0.989], ["In", 0.2336, 0.0457, 0.9888], ["In", 0.997, 0.7678, 0.0103], ["In", 0.2385, 0.4932, 0.0106], ["In", 0.506, 0.2371, 0.9913], ["In", 0.7209, 0.0354, 0.0019], ["In", 0.4958, 0.7447, 0.0078], ["In", 0.7176, 0.5744, 0.9914], ["Al", 0.1971, 0.4652, 0.8372], ["Al", 0.9003, 0.9755, 0.5822], ["Al", 0.3912, 0.0051, 0.5932], ["N", 0.9695, 0.2864, 0.7694], ["O", 0.0778, 0.5507, 0.9035], ["Al", 0.6927, 0.4771, 0.8482], ["N", 0.5026, 0.0346, 0.5527], ["N", 0.3449, 0.0704, 0.9337], ["Al", 0.3377, 0.604, 0.634], ["Al", 0.9692, 0.3791, 0.5464], ["Al", 0.216, 0.9297, 0.8105], ["Al", 0.6487, 0.9988, 0.5679], ["Al", 0.2368, 0.9959, 0.9031], ["N", 0.4853, 0.7344, 0.5523], ["N", 0.709, 0.0685, 0.8712], ["Al", 0.0131, 0.0554, 0.7136], ["Al", 0.5518, 0.6199, 0.5832], ["N", 0.3175, 0.0176, 0.7847], ["Al", 0.7391, 0.8964, 0.7844], ["O", 0.1885, 0.279, 0.4743], ["Al", 0.1453, 0.9514, 0.5421], ["N", 0.5803, 0.5417, 0.6788], ["N", 0.4745, 0.8701, 0.9136], ["N", 0.0793, 0.783, 0.8875], ["O", 0.6232, 0.531, 0.5481], ["Al", 0.767, 0.5115, 0.5993], ["N", 0.2276, 0.3726, 0.8827], ["N", 0.8742, 0.1157, 0.7112], ["N", 0.9054, 0.9573, 0.6373], ["O", 0.7219, 0.273, 0.9306], ["O", 0.2624, 0.3596, 0.6171], ["N", 0.0738, 0.4284, 0.5845], ["Al", 0.5815, 0.1153, 0.8499], ["O", 0.4257, 0.5286, 0.8959], ["N", 0.9329, 0.5371, 0.7587], ["O", 0.522, 0.6056, 0.7482], ["Al", 0.1559, 0.2859, 0.7005], ["O", 0.7326, 0.2926, 0.5517], ["Al", 0.8098, 0.715, 0.8195], ["O", 0.8492, 0.3693, 0.7029], ["N", 0.6634, 0.4025, 0.6095], ["Al", 0.3457, 0.6487, 0.8734], ["Al", 0.9121, 0.3372, 0.6568], ["Al", 0.8419, 0.0867, 0.659], ["Al", 0.0265, 0.9054, 0.8676], ["N", 0.9429, 0.1806, 0.8508], ["N", 0.9936, 0.6565, 0.6237], ["O", 0.0709, 0.8506, 0.5154], ["N", 0.5133, 0.1887, 0.8074], ["Al", 0.739, 0.7931, 0.5787], ["N", 0.2517, 0.9274, 0.7027], ["O", 0.5465, 0.1992, 0.8893], ["Al", 0.9783, 0.7561, 0.5339], ["N", 0.6537, 0.0018, 0.7545], ["Al", 0.4158, 0.6959, 0.5051], ["N", 0.059, 0.3443, 0.6674], ["Al", 0.4069, 0.188, 0.908], ["Al", 0.1395, 0.4282, 0.635], ["Al", 0.576, 0.8142, 0.5155], ["Al", 0.7315, 0.9147, 0.8695], ["Al", 0.0648, 0.6564, 0.8623], ["N", 0.6895, 0.4598, 0.7491], ["N", 0.1641, 0.1896, 0.8178], ["Al", 0.9236, 0.5189, 0.8149], ["Al", 0.728, 0.2645, 0.6047], ["N", 0.299, 0.693, 0.9218], ["Al", 0.6136, 0.548, 0.7835], ["N", 0.0256, 0.9296, 0.7371], ["Al", 0.4136, 0.4258, 0.5158], ["Al", 0.344, 0.8192, 0.9407], ["N", 0.182, 0.2247, 0.5536], ["Al", 0.0392, 0.426, 0.7642], ["N", 0.6884, 0.8302, 0.8295], ["O", 0.7156, 0.8554, 0.9186], ["O", 0.6495, 0.7125, 0.4871], ["N", 0.2319, 0.4681, 0.9515], ["O", 0.0965, 0.838, 0.6314], ["Al", 0.6209, 0.575, 0.4989], ["Al", 0.7947, 0.4066, 0.9268], ["O", 0.5955, 0.6823, 0.8878], ["N", 0.0678, 0.9554, 0.8199], ["Al", 0.5351, 0.1515, 0.6421], ["N", 0.9277, 0.6456, 0.8409], ["Al", 0.1148, 0.234, 0.7726], ["O", 0.213, 0.8959, 0.9427], ["N", 0.2887, 0.2121, 0.6868], ["N", 0.0501, 0.0174, 0.5799], ["Al", 0.2584, 0.273, 0.843], ["N", 0.825, 0.0482, 0.9504], ["N", 0.475, 0.5608, 0.491], ["N", 0.2205, 0.6154, 0.8406], ["N", 0.8384, 0.2191, 0.635], ["Al", 0.3949, 0.9836, 0.5175], ["Al", 0.9259, 0.5846, 0.6614], ["N", 0.9711, 0.8821, 0.9601], ["N", 0.2678, 0.4651, 0.5326], ["N", 0.4189, 0.8807, 0.6262], ["N", 0.1028, 0.0646, 0.5063], ["Al", 0.1879, 0.6093, 0.9373], ["N", 0.1986, 0.5614, 0.6558], ["Al", 0.3013, 0.4288, 0.7608], ["N", 0.8176, 0.4048, 0.8265], ["Al", 0.687, 0.6494, 0.6635], ["N", 0.9857, 0.3849, 0.9422], ["N", 0.8815, 0.9349, 0.8761], ["N", 0.4453, 0.3187, 0.936], ["Al", 0.5953, 0.1493, 0.7656], ["Al", 0.8496, 0.0694, 0.8465], ["N", 0.7308, 0.2223, 0.7636], ["O", 0.5005, 0.1418, 0.7265], ["N", 0.2638, 0.6876, 0.5942], ["O", 0.2752, 0.6946, 0.5059], ["N", 0.5893, 0.0259, 0.6647], ["N", 0.5883, 0.0882, 0.9617], ["Al", 0.1192, 0.4063, 0.9174], ["Al", 0.9436, 0.3066, 0.8236], ["N", 0.5815, 0.6604, 0.9615], ["O", 0.7302, 0.5039, 0.4806], ["N", 0.4418, 0.3745, 0.7432], ["N", 0.7013, 0.6564, 0.6073], ["Al", 0.2077, 0.3624, 0.5678], ["Al", 0.0879, 0.8051, 0.9374], ["Al", 0.5945, 0.7783, 0.925], ["Al", 0.787, 0.0789, 0.7547], ["N", 0.24, 0.8114, 0.7738], ["Al", 0.4262, 0.8788, 0.8612], ["N", 0.8227, 0.6299, 0.6948], ["N", 0.6905, 0.8821, 0.5339], ["Al", 0.7128, 0.3562, 0.7883], ["O", 0.4888, 0.0028, 0.8449], ["Al", 0.4907, 0.1855, 0.5665], ["O", 0.0976, 0.064, 0.6687], ["N", 0.4568, 0.5407, 0.6121], ["Al", 0.5531, 0.0035, 0.7144], ["Al", 0.8058, 0.1845, 0.5311], ["Al", 0.9741, 0.5472, 0.9461], ["N", 0.4526, 0.8623, 0.4872], ["N", 0.4905, 0.3218, 0.5436], ["Al", 0.0434, 0.5729, 0.4979], ["Al", 0.8509, 0.9089, 0.9279], ["N", 0.796, 0.0532, 0.5572], ["N", 0.3206, 0.3854, 0.812], ["N", 0.3709, 0.3821, 0.4645], ["N", 0.8272, 0.5382, 0.9482], ["N", 0.6549, 0.4532, 0.9005], ["Al", 0.4667, 0.3404, 0.8], ["Al", 0.7116, 0.1225, 0.9241], ["N", 0.7549, 0.1215, 0.4866], ["N", 0.1452, 0.5427, 0.4607], ["Al", 0.2179, 0.6259, 0.7063], ["Al", 0.1371, 0.8373, 0.7296], ["Al", 0.222, 0.0757, 0.697], ["Al", 0.8612, 0.2579, 0.7347], ["N", 0.4879, 0.2986, 0.6601], ["Al", 0.3945, 0.0924, 0.8185], ["N", 0.8912, 0.8179, 0.5735], ["Al", 0.0566, 0.147, 0.5518], ["O", 0.3474, 0.1721, 0.8614], ["N", 0.3548, 0.6952, 0.6831], ["N", 0.688, 0.6149, 0.8212], ["Al", 0.336, 0.9144, 0.7491], ["N", 0.0716, 0.6638, 0.9664], ["Al", 0.0703, 0.1047, 0.8438], ["Al", 0.7779, 0.9808, 0.5065], ["N", 0.0534, 0.4341, 0.8201], ["Al", 0.2279, 0.4213, 0.4808], ["Al", 0.6172, 0.3853, 0.5582], ["Al", 0.3448, 0.2579, 0.6383], ["Al", 0.586, 0.7187, 0.8387], ["Al", 0.5873, 0.3223, 0.9119], ["N", 0.8417, 0.0072, 0.7963], ["Al", 0.9388, 0.6859, 0.7395], ["O", 0.4551, 0.894, 0.7182], ["O", 0.1046, 0.0324, 0.889], ["N", 0.4027, 0.1447, 0.6109], ["Al", 0.8452, 0.5213, 0.5076], ["Al", 0.3423, 0.422, 0.9178], ["N", 0.0726, 0.6367, 0.5443], ["O", 0.2864, 0.9267, 0.8605], ["N", 0.0839, 0.1207, 0.9757], ["Al", 0.9516, 0.8046, 0.6229], ["O", 0.5936, 0.7628, 0.6744], ["Al", 0.0607, 0.9809, 0.6311], ["N", 0.9686, 0.4398, 0.4949], ["Al", 0.5591, 0.5669, 0.9149], ["Al", 0.3618, 0.7992, 0.5814], ["N", 0.0838, 0.6988, 0.7158], ["O", 0.8638, 0.897, 0.4767], ["Al", 0.5411, 0.4395, 0.6396], ["Al", 0.996, 0.5588, 0.5817], ["Al", 0.1429, 0.6936, 0.6293], ["Al", 0.2107, 0.1692, 0.5065], ["O", 0.4074, 0.8827, 0.9828], ["O", 0.9417, 0.236, 0.5426], ["Al", 0.8157, 0.4992, 0.7259], ["Al", 0.4702, 0.9891, 0.9498], ["Al", 0.4272, 0.2585, 0.7083], ["Al", 0.557, 0.4643, 0.7229], ["Al", 0.4981, 0.6637, 0.6996], ["O", 0.6175, 0.1682, 0.5991], ["O", 0.275, 0.5766, 0.7549], ["N", 0.429, 0.7363, 0.8375], ["N", 0.2967, 0.9304, 0.5569], ["N", 0.8672, 0.5002, 0.5596], ["O", 0.8726, 0.471, 0.6364], ["O", 0.6645, 0.8937, 0.606], ["N", 0.1711, 0.3647, 0.7456], ["Al", 0.5698, 0.8882, 0.644], ["Al", 0.2805, 0.6806, 0.7954], ["O", 0.3373, 0.1022, 0.4932], ["Al", 0.9598, 0.9162, 0.7832], ["N", 0.5872, 0.4176, 0.8145], ["Al", 0.9719, 0.0343, 0.9647], ["Al", 0.36, 0.8493, 0.6762], ["O", 0.9106, 0.6635, 0.497], ["O", 0.1213, 0.1513, 0.7295], ["Al", 0.224, 0.6146, 0.5469], ["N", 0.8588, 0.7874, 0.7739]]}, "definitions": "The barrier for holes is the channel's valence edge less the insulator's, and that for electrons is the insulator's conduction edge less the channel's. By our own rule, the glass's valence edge passes over one filled level for every 20 anions, which in oxides usually puts it 0.2 to 0.7 eV under the highest, and with nitrogen can put it further. Its conduction edge passes over up to as many empty levels that are spread over fewer than ten atoms.", "run_times": ["r²SCAN and HSE06 on the channel's crystal in our DFT code (8 atoms): 52 s on 16 vCPUs (AMD EPYC).", "melt, quench and vibrations of the glass with PET-MAD, 6 runs (135 atoms): 2,981 to 3,969 s each on 4 vCPUs (AMD EPYC).", "r²SCAN relaxation of the glass in our DFT code, 6 runs (135 atoms): 101 to 313 s each on 16 vCPUs (AMD EPYC, Intel Xeon).", "levels of the glass in our DFT code, once with HSE06 and twice with dielectric-dependent PBE0, 6 runs (135 atoms): 125 to 267 s each on 16 vCPUs (AMD EPYC).", "melt and quench of the insulator on the channel with PET-MAD, 10 runs (306 atoms): 746 to 2,003 s each on 16 vCPUs (AMD EPYC, Intel Xeon).", "r²SCAN relaxation of the stack in our DFT code, 10 runs (306 atoms): 301 to 736 s each on 16 vCPUs (AMD EPYC, Intel Xeon)."]}